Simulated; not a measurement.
{"material": "amorphous SiO₂/largely crystalline HfO₂ with an oxide layer of 75% Te and 25% Sr", "family": "dipole layers between amorphous silica and largely crystalline hafnia", "design": {"dopant": "Sr", "codopant": "Te", "share": 75}, "added_cations_1e14_per_cm2": {"Sr": 1.81, "Te": 5.44}, "method": "Learned potentials made this structure. NEP89 quenched the two films, and PET-MAD relaxed them, and then, with every mass set to 25 u, melted the middle of the stack at 5000 K, held it at 3200 K for 4.5 ps, cooled it to 1400 K in 9 ps and then to 100 K, and relaxed it. r²SCAN at 500 eV (PAW, Γ point, dipole correction) then relaxed it for up to 12 steps, towards 0.12 eV/Å. Atoms tagged 0 stayed where the potentials put them, and those tagged 2 moved as one body. The undoped stacks' and crystalline oxides' values were calculated beforehand in the DFT code, with the same PAW files. A threshold shift is the vacuum step of a blank, which is the same stack with a layer of HfO₂, less this stack's.", "check_against_measurements": "This method missed its check: for six elements, differences between mean shifts were 0.32 V off, where 0.25 was allowed and predicting no change gives 0.44. That supports a large change's direction, and not its size. The other quantities are unchecked. Measured with Sr alone, in other stacks: the most negative of five caps of unknown dose (Kirsch et al., Applied Physics Letters, 2008), whose shifts were 0.25 to 0.6 V in size (Sivasubramani et al., VLSI Symposium 2007). No measured shift was compared for Te.", "limits": "There is no silicon channel, gate metal or fixed charge, and the layer was put at the interface by hand. The potentials have no explicit long-range electrostatics. PET-MAD's energies favour large dipoles more than r²SCAN's do, so it probably exaggerates differences between layers. The slab's free faces can set its gap. The melt's height is fixed by an assumed volume for each oxide, which the added thickness mostly repeats.", "note": "This is one small glass. Its step scatters from glass to glass by 0.6 to 1.2 V, depending on the layer, so only the mean of many is a prediction. A state's shares are as the DFT code divides it among the atoms, and another division would give other shares.", "zero_of_the_shifts": "The blank only adds HfO₂ to HfO₂, which should shift nothing, yet its vacuum step lies 0.26 ± 0.05 V from that of the stack with no layer, for an unknown cause. So the zero of these shifts is unsure by about that much, and those from the blank were mostly more negative than the measured ones.", "threshold_shift_of_all_cells_V": {"mean": -0.873, "standard_error": 0.079, "cells": 127, "mean_from_the_stack_with_no_layer": -0.61}, "r2SCAN": {"vacuum_step_hafnia_less_silica_eV": -0.472, "slab_gap_eV": 3.041, "highest_filled_state_shares": {"O": 0.8, "Si": 0.0, "Hf": 0.05, "Te": 0.14, "Sr": 0.0}, "lowest_empty_state_shares": {"O": 0.44, "Si": 0.0, "Hf": 0.02, "Te": 0.53, "Sr": 0.01}, "threshold_shift_V": -1.452, "largest_force_left_eV_per_angstrom": 0.112, "dopants": {"Sr": {"effective_coordination_number": 4.47, "oxygen_bond_angstrom": 2.485, "share_of_its_oxygens_on_Si": 0.11, "share_of_its_oxygens_on_Hf": 0.56}, "Te": {"effective_coordination_number": 3.27, "oxygen_bond_angstrom": 1.928, "share_of_its_oxygens_on_Si": 0.0, "share_of_its_oxygens_on_Hf": 0.71}}, "Si_O_Si_bridges": 47, "oxygens_on_one_Si": 2, "O_O_bonds": 0}, "structure_from_the_learned_potentials": {"cell_angstrom": [10.5, 10.5, 30.0], "elements": "O O O O O Si O Si O O O O Si O Si O Si O Si O O O O Si O Si Si Si O Si O O O Si O Si Si O Si Si O O Si O O Si O Si O O O O O O O Si Si O O O O Si O O O O O O Si O O Si O O O O Hf O Hf Hf Hf Hf O O O O O O O Hf O O O O O O Hf O Hf Hf O O O O O O Hf O O O O Hf O Hf O O O Hf O Hf O O O O Hf O O O O O Hf Hf Hf O O Hf Hf O O Hf O Hf Hf Hf O O O O O Te Sr O O O O O O O O Te Te Te Te Te Sr O", "tags": "1110100010101001100111111110100100011111110100100011001110100000010000101121112222212122212111212212111121221121212122222211221222121111121121121111111111111111111111", "positions_angstrom": [[4.013, 1.976, 10.188], [2.298, 7.808, 10.037], [6.059, 5.445, 11.573], [7.817, 4.798, 8.087], [0.13, 4.005, 12.154], [1.522, 1.25, 6.336], [5.402, 3.393, 7.83], [4.64, 0.647, 6.468], [6.579, 10.209, 13.0], [2.52, 8.545, 5.516], [4.108, 4.781, 9.864], [1.077, 5.396, 6.817], [4.397, 0.534, 9.522], [9.558, 6.74, 8.048], [8.636, 4.002, 6.931], [9.573, 0.866, 9.363], [3.412, 7.622, 13.016], [3.071, 0.876, 6.222], [10.462, 2.067, 8.69], [4.351, 8.853, 12.571], [1.883, 8.172, 12.672], [7.681, 6.725, 9.96], [4.332, 1.038, 12.645], [9.935, 5.327, 11.483], [10.19, 1.296, 11.83], [1.177, 8.034, 11.201], [5.173, 10.192, 12.222], [1.106, 8.886, 6.234], [8.566, 5.691, 12.268], [4.436, 5.568, 5.835], [0.708, 10.421, 5.774], [0.697, 2.828, 9.914], [4.964, 9.688, 5.834], [10.241, 6.297, 6.629], [1.336, 2.779, 5.731], [7.836, 9.226, 12.589], [4.506, 5.091, 11.405], [8.351, 9.921, 11.188], [3.7, 2.236, 11.76], [9.744, 0.08, 10.79], [3.645, 6.281, 12.084], [9.554, 4.916, 9.976], [2.011, 4.146, 6.363], [0.361, 9.383, 10.828], [1.316, 8.785, 7.86], [4.153, 4.334, 8.315], [2.106, 2.251, 12.063], [5.995, 3.208, 6.306], [0.04, 7.7, 5.851], [4.352, 5.691, 7.456], [0.322, 6.668, 11.399], [9.017, 8.984, 13.59], [7.597, 3.036, 6.2], [9.241, 5.176, 5.962], [3.012, 10.208, 9.415], [0.629, 2.576, 11.495], [7.312, 6.445, 11.526], [9.753, 3.099, 7.672], [7.024, 7.842, 12.219], [5.626, 4.54, 5.441], [3.855, 8.33, 7.755], [4.02, 8.399, 6.125], [4.667, 7.1, 5.389], [5.421, 1.825, 5.702], [1.115, 1.322, 7.881], [5.363, 10.291, 10.594], [2.792, 3.655, 7.716], [5.012, 0.698, 8.052], [2.661, 8.774, 8.778], [3.067, 4.83, 5.321], [0.106, 0.115, 15.499], [8.626, 5.834, 9.017], [5.795, 0.348, 21.024], [5.809, 1.446, 17.183], [2.25, 2.066, 24.678], [7.526, 0.298, 19.021], [3.969, 9.467, 20.51], [9.23, 8.334, 20.775], [7.5, 8.464, 24.25], [2.248, 5.877, 23.155], [0.5, 8.465, 24.253], [0.5, 3.213, 24.253], [7.5, 6.99, 22.862], [0.507, 7.993, 19.068], [0.499, 9.715, 22.668], [7.499, 5.52, 18.966], [0.5, 1.742, 22.863], [5.751, 7.318, 24.677], [0.5, 4.465, 22.67], [3.795, 7.834, 16.489], [9.248, 9.758, 24.624], [3.717, 8.197, 18.639], [2.214, 5.592, 21.034], [4.827, 9.568, 15.932], [9.249, 2.066, 24.676], [9.225, 0.372, 20.987], [4.0, 8.463, 24.254], [7.499, 1.741, 22.862], [5.744, 1.641, 19.4], [5.749, 5.877, 23.155], [9.23, 1.963, 17.122], [2.282, 3.032, 20.778], [5.811, 5.65, 20.952], [2.098, 9.189, 16.095], [2.249, 7.317, 24.679], [9.263, 5.62, 20.943], [5.748, 0.628, 23.152], [9.249, 7.316, 24.678], [4.062, 2.841, 18.949], [5.725, 8.362, 20.598], [3.997, 4.463, 22.672], [0.502, 9.457, 20.538], [7.499, 9.714, 22.667], [2.275, 6.878, 19.368], [3.998, 9.713, 22.669], [3.859, 5.482, 19.05], [2.247, 9.758, 24.627], [2.249, 0.628, 23.153], [0.5, 6.991, 22.864], [9.25, 0.629, 23.152], [5.749, 2.068, 24.677], [5.749, 4.509, 24.629], [5.299, 6.654, 16.859], [0.469, 0.313, 19.072], [7.499, 3.213, 24.253], [4.0, 1.741, 22.864], [0.53, 2.808, 19.014], [3.999, 6.99, 22.866], [7.497, 4.464, 22.67], [2.246, 4.508, 24.63], [7.504, 4.184, 20.551], [9.25, 5.878, 23.154], [7.539, 9.486, 20.548], [2.242, 0.344, 20.976], [9.262, 3.071, 20.788], [2.239, 1.564, 19.252], [3.968, 4.189, 20.565], [9.249, 4.507, 24.626], [2.302, 8.32, 20.815], [9.278, 1.655, 19.264], [5.75, 9.759, 24.626], [0.536, 4.117, 20.594], [9.292, 6.881, 19.301], [4.0, 3.213, 24.254], [7.582, 8.033, 18.922], [7.456, 2.8, 19.055], [3.055, 4.052, 15.704], [2.262, 1.392, 17.171], [7.786, 0.034, 15.641], [2.082, 0.509, 15.585], [0.076, 8.029, 15.027], [0.725, 5.521, 14.934], [4.045, 0.346, 19.108], [0.558, 5.486, 19.06], [4.256, 3.688, 12.207], [9.748, 6.487, 17.062], [2.077, 6.543, 17.168], [5.73, 3.111, 20.857], [3.486, 7.242, 14.552], [1.897, 4.098, 14.275], [6.356, 10.167, 16.92], [0.66, 5.235, 17.003], [9.183, 1.415, 15.384], [5.931, 6.838, 19.19], [4.922, 4.213, 17.062], [0.835, 2.625, 14.814]]}, "structure_after_r2SCAN": {"cell_angstrom": [10.5, 10.5, 30.0], "elements": "O O O O O Si O Si O O O O Si O Si O Si O Si O O O O Si O Si Si Si O Si O O O Si O Si Si O Si Si O O Si O O Si O Si O O O O O O O Si Si O O O O Si O O O O O O Si O O Si O O O O Hf O Hf Hf Hf Hf O O O O O O O Hf O O O O O O Hf O Hf Hf O O O O O O Hf O O O O Hf O Hf O O O Hf O Hf O O O O Hf O O O O O Hf Hf Hf O O Hf Hf O O Hf O Hf Hf Hf O O O O O Te Sr O O O O O O O O Te Te Te Te Te Sr O", "tags": "1110100010101001100111111110100100011111110100100011001110100000010000101121112222212122212111212212111121221121212122222211221222121111121121121111111111111111111111", "positions_angstrom": [[3.974, 2.01, 10.175], [2.297, 7.795, 10.02], [6.065, 5.52, 11.553], [7.817, 4.798, 8.087], [0.097, 4.008, 12.146], [1.522, 1.25, 6.336], [5.402, 3.393, 7.83], [4.64, 0.647, 6.468], [6.584, 10.264, 13.024], [2.52, 8.545, 5.516], [4.112, 4.82, 9.86], [1.077, 5.396, 6.817], [4.399, 0.569, 9.528], [9.558, 6.74, 8.048], [8.636, 4.002, 6.931], [9.578, 0.873, 9.372], [3.445, 7.732, 13.015], [3.071, 0.876, 6.222], [10.462, 2.067, 8.69], [4.374, 8.919, 12.445], [1.906, 8.225, 12.644], [7.702, 6.752, 9.954], [4.346, 1.101, 12.632], [9.932, 5.338, 11.479], [10.258, 1.288, 11.832], [1.188, 8.033, 11.197], [5.205, 10.267, 12.203], [1.106, 8.886, 6.234], [8.567, 5.716, 12.257], [4.436, 5.568, 5.835], [0.708, 10.421, 5.774], [0.706, 2.83, 9.908], [4.964, 9.688, 5.834], [10.241, 6.297, 6.629], [1.336, 2.779, 5.731], [7.853, 9.288, 12.642], [4.512, 5.16, 11.406], [8.368, 9.967, 11.232], [3.707, 2.299, 11.756], [9.765, 0.088, 10.801], [3.67, 6.34, 12.134], [9.554, 4.922, 9.971], [2.011, 4.146, 6.363], [0.349, 9.362, 10.797], [1.316, 8.785, 7.86], [4.153, 4.334, 8.315], [2.124, 2.352, 12.092], [5.995, 3.208, 6.306], [0.04, 7.7, 5.851], [4.352, 5.691, 7.456], [0.354, 6.656, 11.404], [9.022, 9.076, 13.657], [7.597, 3.036, 6.2], [9.241, 5.176, 5.962], [3.038, 10.198, 9.428], [0.646, 2.602, 11.498], [7.331, 6.504, 11.528], [9.753, 3.099, 7.672], [7.071, 7.895, 12.237], [5.626, 4.54, 5.441], [3.855, 8.33, 7.755], [4.02, 8.399, 6.125], [4.667, 7.1, 5.389], [5.421, 1.825, 5.702], [1.115, 1.322, 7.881], [5.424, 10.396, 10.581], [2.792, 3.655, 7.716], [5.012, 0.698, 8.052], [2.661, 8.774, 8.778], [3.067, 4.83, 5.321], [0.249, 0.526, 15.542], [8.626, 5.834, 9.017], [6.113, 0.769, 21.108], [6.072, 1.824, 17.276], [2.574, 2.502, 24.78], [7.84, 0.709, 19.11], [4.271, 9.894, 20.608], [9.557, 8.764, 20.909], [7.824, 8.899, 24.353], [2.572, 6.313, 23.257], [0.823, 8.9, 24.355], [0.824, 3.649, 24.355], [7.824, 7.426, 22.965], [0.824, 8.425, 19.177], [0.823, 10.151, 22.77], [7.862, 5.966, 19.131], [0.824, 2.178, 22.965], [6.075, 7.754, 24.779], [0.824, 4.901, 22.772], [4.011, 8.203, 16.499], [9.571, 10.193, 24.726], [3.973, 8.6, 18.655], [2.53, 6.015, 21.13], [5.054, 9.97, 15.967], [9.572, 2.502, 24.778], [9.53, 0.798, 21.083], [4.324, 8.899, 24.356], [7.822, 2.176, 22.964], [6.054, 2.07, 19.477], [6.073, 6.313, 23.257], [9.505, 2.361, 17.223], [2.59, 3.438, 20.884], [6.129, 6.111, 21.013], [2.26, 9.576, 16.09], [2.573, 7.752, 24.781], [9.61, 6.037, 21.071], [6.072, 1.064, 23.254], [9.573, 7.752, 24.78], [4.345, 3.25, 19.035], [6.023, 8.755, 20.66], [4.321, 4.899, 22.774], [0.826, 9.876, 20.649], [7.823, 10.15, 22.769], [2.588, 7.296, 19.44], [4.321, 10.149, 22.772], [4.126, 5.879, 19.127], [2.571, 10.194, 24.729], [2.573, 1.064, 23.255], [0.824, 7.427, 22.966], [9.573, 1.064, 23.254], [6.073, 2.503, 24.78], [6.073, 4.945, 24.731], [5.426, 6.976, 16.72], [0.773, 0.73, 19.184], [7.823, 3.648, 24.355], [4.324, 2.177, 22.966], [0.846, 3.237, 19.102], [4.323, 7.425, 22.969], [7.821, 4.9, 22.772], [2.57, 4.944, 24.732], [7.834, 4.586, 20.663], [9.574, 6.313, 23.256], [7.863, 9.933, 20.656], [2.564, 0.762, 21.066], [9.583, 3.485, 20.89], [2.54, 1.978, 19.347], [4.252, 4.606, 20.654], [9.573, 4.942, 24.728], [2.633, 8.729, 20.912], [9.588, 2.074, 19.361], [6.074, 10.194, 24.728], [0.852, 4.537, 20.706], [9.624, 7.312, 19.449], [4.323, 3.648, 24.356], [7.904, 8.451, 19.071], [7.775, 3.223, 19.16], [3.165, 4.364, 15.608], [2.5, 1.726, 17.248], [7.974, 0.477, 15.689], [2.236, 0.889, 15.654], [0.167, 8.417, 15.149], [0.828, 5.916, 15.034], [4.352, 0.754, 19.198], [0.857, 5.905, 19.158], [4.288, 3.746, 12.191], [9.986, 6.92, 17.21], [2.318, 6.897, 17.231], [6.032, 3.551, 20.931], [3.557, 7.523, 14.573], [1.9, 4.483, 14.294], [6.57, 10.55, 16.963], [0.863, 5.645, 17.117], [9.373, 1.874, 15.481], [6.293, 7.255, 19.325], [4.972, 4.641, 17.062], [0.856, 3.035, 14.9]]}, "run_times": ["melt and quench of 2 cells with the learned potential PET-MAD, 64 runs (166 atoms): 2,461 to 4,590 s each on 4 vCPUs (AMD EPYC, Intel Xeon).", "r²SCAN relaxation, 128 runs (166 atoms): 135 to 1,340 s each on 16 vCPUs (AMD EPYC, Intel Xeon).", "HSE06 single point, 3 runs (166 atoms): 553 to 999 s each on 16 vCPUs (AMD EPYC, Intel Xeon)."]}